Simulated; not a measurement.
{"formula": "Ba(SCN)Cl", "space_group": "P2_1/m", "property": "effective masses", "method": {"name": "r²SCAN without spin–orbit coupling or phonons, as the bare bands' conductivity masses, averaged over each edge's carriers at 300 K", "program": "The DFT code and BoltzTraP2 26.3.1", "known_error": "We have no test on bands as narrow as its holes', whose masses depend strongly on the functional, and whose real carriers often hop as small polarons, while in our tests the electrons' masses of 12 semiconductors were 8% off HSE06's."}, "notes": ["A carrier's mass is the harmonic mean over directions.", "The distance to the next band is the least at one k-point, among the states within 0.1 eV of the edge.", "Values are capped at 50 mₑ. A heavier mass is only rough, and the interpolation's noise can make it far too light.", "Coordinates of k are in the reciprocal axes of the conventional cell.", "The remaining notes are on the crystal's structure and ground state.", "The gap in r²SCAN is typically 20 to 30% too narrow, by our tests."], "structure": {"cell": {"a": 5.885, "b": 4.647, "c": 8.723, "beta": 99.24}, "sites": [["Ba", "2e", 0.2101, 0.25, 0.3007], ["C", "2e", 0.3965, 0.25, 0.8461], ["N", "2e", 0.5806, 0.25, 0.8102], ["S", "2e", 0.1413, 0.25, 0.8959], ["Cl", "2e", 0.7472, 0.25, 0.4494]], "relaxed_in": "r²SCAN", "starting_structure": "a measured one from the Crystallography Open Database"}, "values": {"electron_mass_mₑ": 1.4, "electron_masses_by_direction_mₑ": {"at 10° from a": 0.99, "along b": 1.4, "at 10° from the normal to the ab plane": 2.9}, "electron_density_of_states_mass_mₑ": 2.3, "effective_density_of_conduction_states_at_300_K_per_cm3": 8.8e+19, "conduction_bottom_at": "near k = (0, 0.23, 0)", "distance_to_the_next_conduction_band_eV": 0.17, "hole_mass_mₑ": 3.1, "hole_masses_by_direction_mₑ": {"along a": 1.4, "along b": 3.8, "normal to the ab plane": "over 50"}, "hole_density_of_states_mass_mₑ": 4.5, "effective_density_of_valence_states_at_300_K_per_cm3": 2.4e+20, "valence_top_at": "zone-boundary point k = (0.5, 0, 0)", "distance_to_the_next_valence_band_eV": 0.01}, "ground_state": {"method": "r²SCAN", "program": "dft", "energy_above_hull_meV_per_atom": 80, "magnetic_order": "none"}, "notes_on_the_results": {"notes": ["Holes, whose edge lies at the zone-boundary point k = (0.5, 0, 0): 1.42 mₑ along a, 3.82 along b and 68 normal to the ab plane, with a harmonic mean of 3.06. Their density-of-states mass, with all bands and valleys, is 4.53 mₑ. At the edge's own wavevector, the next band lies 0.11 eV lower. Among the states within 0.1 eV of the edge, that vertical distance falls to about 0.01 eV."]}, "run_times": {"this_property": ["r²SCAN single point with band energies, 2 runs (10 atoms, 36 k-points): 8 s (bands at 1 k-point) and 17 s (bands at 74 k-points) on 4 vCPUs (AMD EPYC).", "r²SCAN single point with band energies, 4 runs (10 atoms, 36 k-points): from 9 s (bands at 289 k-points) to 14 s (bands at 320 k-points) on 16 vCPUs (AMD EPYC), summing to 42 s.", "BoltzTraP2, band interpolation and Boltzmann transport (10 atoms, 4 bands, 591 irreducible k-points): 9 s on 4 vCPUs (AMD EPYC).", "Together these used 13 vCPU-minutes."]}}